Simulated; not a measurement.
{"formula": "LaRh2GeP", "space_group": "P4/nmm", "property": "Bader charges", "method": {"name": "r²SCAN, with Bader's analysis of the density", "program": "our DFT code", "known_error": "In our tests on over 100 crystals, our DFT code's and VASP's mean charges of an element differed by 0.01 e in the median, and by about 0.3 e at most, in perchlorates, where our DFT code's match a calculation with all the electrons."}, "notes": ["Sites are numbered by element in the order of the structure's list, and are given only where an element's atoms differ by 0.05 e or more.", "A Bader charge is not an oxidation state: in a salt it's usually smaller, and in an alloy it also counts how the atoms share the space.", "Our own script averages the atoms' charges, and gives any maximum of the density on a bond between two like atoms of a non-metal or metalloid to those atoms.", "Electrons between the atoms, as in an electride, count as an atom's unless the density has a maximum there."], "structure": {"origin_choice": 2, "cell": {"a": 4.172, "c": 10.098}, "sites": [["La", "2c", 0.25, 0.25, 0.2497], ["Rh", "2a", 0.75, 0.25, 0], ["Rh", "2c", 0.25, 0.25, 0.6379], ["Ge", "2b", 0.75, 0.25, 0.5], ["P", "2c", 0.25, 0.25, 0.8693]], "relaxed_in": "r²SCAN", "starting_structure": "a calculated one, made by putting other elements into a structure from the Materials Project or the Crystallography Open Database and relaxing it with the learned potential PET-OMat"}, "values": {"mean_charges_e": {"La": 1.58, "Rh": -0.57, "Ge": 0.04, "P": -0.48}, "charges_of_unlike_sites_e": {"Rh1": -0.28, "Rh2": -0.86}, "mean_basin_volumes_Å3": {"La": 19.8, "Rh": 18.0, "Ge": 15.8, "P": 16.3}}, "ground_state": {"method": "r²SCAN", "program": "our DFT code", "energy_above_hull_meV_per_atom": 22, "magnetic_order": "none"}, "run_times": {"this_property": ["Our DFT code, r²SCAN single point with Bader charges (10 atoms, 486 k-points): 30 s on 4 vCPUs (AMD EPYC)."]}}